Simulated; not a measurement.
{"step": "Ta(CH2)* → Ta* + CH2*", "face": "ε-TaN(10-11)", "about": "Part of a network of reactions for the thermal atomic layer deposition of TaN on itself. The slab was cut from the crystal at rev-vdW-DF2's lattice (a = 5.210, c = 2.913 Å), and is 9.2 Å thick, with its lowest 58% of atoms held and N outermost. In rev-vdW-DF2 it had the lowest surface energy of 12 endings with the film's own formula, of 4 low-index faces that aren't polar, each in its smallest cell. In rev-vdW-DF2's tests of this slab with Cl, CO and an adatom, a finer k-mesh than the energies' moved an energy of adsorption by up to 0.02 eV (0.7%), a wider cell (where the site was the same) by 0.006 eV (0.3%), and more held layers by 0.03 eV (1.1%), where the percentages are of those energies' mean size. Vibrations are taken on a rigid slab, so by the reduced mass the stretch of a bond to one of its N, other than H's, can be a quarter or more too low. The film is taken to be this form of the crystal, though it may grow in another, or be amorphous.", "method": "Plane-wave PAW DFT in our DFT code. rev-vdW-DF2 made the structures and vibrations, from starts that learned potentials proposed, and r²SCAN+rVV10, optB88-vdW and RPBE are single points on those structures. optB88-vdW is close kin to rev-vdW-DF2, so their agreement shows little, and RPBE has no dispersion, so it binds large fragments too weakly. A star marks what is adsorbed. Each fragment is alone in its cell on a clean face, where a film that grows is crowded and rough. Energies are electronic, with no zero-point energy unless they say so. The slab is Ta48N48, with its lowest 56 atoms held, in a cell of 1.12 nm² by 25 Å, with a dipole correction. Its k-mesh is 2×2 shifted for structures and 3×3 shifted for energies, which are extrapolated from a Gaussian smearing of 0.2 eV. Each energy had a search for lower electronic states. rev-vdW-DF2's also tested for a magnet, and the other methods have spin only where it found one. Wavenumbers are with the slab held still, so by the reduced mass the stretch of a bond to one of its atoms is too low, by up to about half where that atom is much the lighter. Reactants and products are each at their lowest found, and apart, from runs that aren't among those timed here. Atoms count as bonded within 1.22 times the sum of their covalent radii plus 0.1 Å, and hollows of different stacking aren't told apart.", "search": "The learned potential PET-MAD began 18 scans and 40 guesses with the bonds half made, and refined the lowest, which it also tried at 24 other places. Another learned potential climbed from 32 copies of the lowest tops. DFT tried 4 of the lowest paths, and a lower one may exist. Moves between sites and conformers are taken to be faster than the step. One calculator jumped between all these structures, which is the likely cause of any warning on its trajectory's energy.", "known_errors": ["Against 15 barriers of small molecules on Ru, Rh, Ir and NiAl, derived from measurements (three are those of functionals that match molecular beams, one of them RPBE), the mean absolute error was 0.41 eV (46% of the mean size) in rev-vdW-DF2, 0.50 (55%) in r²SCAN+rVV10, 0.35 (39%) in optB88-vdW and 0.16 (18%) in RPBE. On average rev-vdW-DF2 put the 7 from the gas 0.56 eV (77%) too low, the 5 splittings on the surface 0.29 eV (31%) too low and the 3 recombinations 0.28 eV (22%) too high. In rev-vdW-DF2, 29 differences between them of over 0.2 eV (0.87 on average) were 58% off, and 86% had the right sign. So rev-vdW-DF2 missed our pass mark (0.2 eV and 25%, with differences under 50% off and 85% right in sign). RPBE met it. Trends between faces are barely tested. No measured case had a halogen, a precursor or a large ligand, or was on Mo or a silicide.", "In all 26 whole reactions that were checked against tabulated enthalpies (of metal halides, carbonyls and RuO₄), all four methods put the way from the gaseous precursor to the film too far uphill, by a mean 1.6 to 1.9 eV a molecule (47% to 57% of the mean size). Their spread doesn't show this error, and how it's shared among the steps is unknown.", "A random 162 steps were searched again on PET-MAD alone, about three times as hard and from another seed. In rev-vdW-DF2 its top was over 0.1 eV lower (about 14% of a typical barrier) in 24, and that much higher in 11. Only 10 of the lower ones were converged saddles that lead to the products, and those were at most 0.5 eV lower.", "As a test of the program alone, VASP made r²SCAN+rVV10 single points on the same structures for 1099 steps of smaller fragments without spin. Its barriers differed from our DFT code's by a mean 0.004 eV (0.6% of their mean size), and by at most 0.03."], "outcome": "The top is a saddle that was converged on DFT's forces, with a negative curvature along its mode. DFT relaxations from its two sides gave the structures before and after it. Those could stop at 0.05 eV/Å, so either may be a shelf and no true minimum.", "top_above_the_reactants_eV": {"rev-vdW-DF2": 0.78, "r²SCAN+rVV10": 0.85, "optB88-vdW": 0.74, "RPBE": 0.8, "range": "0.11 eV, 14% of their mean size (0.11 eV without RPBE)"}, "reaction_energy_eV": {"rev-vdW-DF2": 0.36, "r²SCAN+rVV10": 0.48, "optB88-vdW": 0.36, "RPBE": 0.44, "range": "0.12 eV, 29% of their mean size (0.12 eV without RPBE)", "signs": "agree"}, "rates": {"about": "By transition-state theory, at kT/h over the highest in free energy of the top and the two sides, with no tunnelling, diffusion or count of equivalent paths. Where two fragments meet, a constant is per site, and is to be multiplied by both coverages. The adsorbate's atoms vibrate harmonically on a rigid slab, with imaginary modes and those under 50 cm⁻¹ raised to that, which understates the entropy of what is loosely bound.", "°C": [200, 300, 400], "forward": {"rev-vdW-DF2_zero_point_change_to_the_top_eV": 0.01, "rev-vdW-DF2_prefactor_over_the_top_at_300_°C_per_s": "4.8e+12", "log10_rate_constant_per_s": {"rev-vdW-DF2": [4.3, 5.8, 6.8], "r²SCAN+rVV10": [3.5, 5.1, 6.3], "optB88-vdW": [4.7, 6.1, 7.1], "RPBE": [4.0, 5.5, 6.6], "range": [1.2, 1.0, 0.8], "range_without_RPBE": [1.2, 1.0, 0.8]}}, "backward": {"rev-vdW-DF2_zero_point_change_to_the_top_eV": 0.0, "rev-vdW-DF2_prefactor_over_the_top_at_300_°C_per_s": "6.5e+12", "log10_rate_constant_per_s": {"rev-vdW-DF2": [8.3, 9.1, 9.7], "r²SCAN+rVV10": [8.8, 9.5, 10.0], "optB88-vdW": [8.7, 9.5, 10.0], "RPBE": [8.9, 9.6, 10.1], "range": [0.6, 0.5, 0.4], "range_without_RPBE": [0.5, 0.4, 0.3]}}}, "in_rev-vdW-DF2": {"apart": {"Ta(CH2)*": "Ta to 2 N and 4 Ta; C to 1 Ta", "Ta*": "Ta to 2 N and 4 Ta", "CH2*": "C to 3 Ta; H to 1 Ta"}, "along_the_path": {"before": {"eV_against_the_top_on_the_structures_mesh": -0.59, "parting_Ta1–C2_Å": 2.01, "bonded": "Ta to 2 N and 4 Ta; C to 1 Ta"}, "top": {"eV_against_the_top_on_the_structures_mesh": 0.0, "parting_Ta1–C2_Å": 3.28, "bonded": "Ta to 2 N and 4 Ta; C to 1 Ta"}, "after": {"eV_against_the_top_on_the_structures_mesh": -0.15, "parting_Ta1–C2_Å": 4.21, "bonded": "Ta to 2 N and 4 Ta; C to 2 Ta"}}, "at_the_top": {"bonds_to_the_slab_Å": {"Ta1–N(s)": [1.97, 2.01], "Ta1–Ta(s)": [2.79, 2.8, 3.1, 3.21], "C2–Ta(s)": [2.11]}, "own_bonds_Å": {"C2–H3": 1.1, "C2–H4": 1.1}, "bader_charge_e": 0.12, "bader_charges_e": {"Ta1": 0.94, "C2": -0.85, "H3": 0.02, "H4": 0.02}, "work_function_eV": {"clean": 4.28, "with_it": 3.84}, "d_band_centre_of_the_bonded_atoms_when_clean_eV": 0.95, "largest_move_of_a_slab_atom_Å": 0.25, "wavenumbers_cm-1": "57i 89 143 158 195 492 528 560 739 1314 2931 3014", "structure_Å": "Ta1 0.00 0.00 0.90; C2 1.36 2.98 1.06; H3 2.34 2.61 1.40; H4 0.82 3.44 1.90; Ta(s) -1.73 0.15 -1.27; Ta(s) 0.22 2.77 -0.71; Ta(s) 0.23 -2.54 -0.86; N(s) 0.36 0.69 -0.91; Ta(s) 2.42 -0.04 -0.51; N(s) -1.24 -1.42 0.20"}}, "run_times": ["a search for a fragment's poses with the learned potential PET-MAD (100 atoms): 127 s on 16 vCPUs (AMD EPYC).", "a search for a step's saddles with the learned potential PET-MAD (100 atoms): 677 s on 16 vCPUs (AMD EPYC).", "rev-vdW-DF2 search for a saddle and its ends in our DFT code, with the learned potential PET-MAD choosing the steps, 2 runs (100 atoms): 708 to 1,592 s each on 16 vCPUs (AMD EPYC).", "rev-vdW-DF2 relaxation of a slab in our DFT code (96 atoms): 72 s on 16 vCPUs (AMD EPYC).", "rev-vdW-DF2 single point on a slab in our DFT code, with a search for lower electronic states, 3 runs (96 to 100 atoms): 51 to 1,028 s each on 16 vCPUs (AMD EPYC, Intel Xeon).", "r²SCAN+rVV10 single point on a slab in our DFT code, with a search for lower electronic states, 2 runs (96 to 100 atoms): 449 to 514 s each on 16 vCPUs (AMD EPYC, Intel Xeon).", "optB88-vdW single point on a slab in our DFT code, with a search for lower electronic states, 2 runs (96 to 100 atoms): 78 to 142 s each on 16 vCPUs (AMD EPYC, Intel Xeon).", "RPBE single point on a slab in our DFT code, with a search for lower electronic states, 2 runs (96 to 100 atoms): 119 to 153 s each on 16 vCPUs (Intel Xeon).", "searches for saddles and their ends with a learned potential, and not DFT (100 atoms): 27 s on one shared H100.", "rev-vdW-DF2 force constants of an adsorbate by finite differences in our DFT code (100 atoms): 1,068 s on 16 vCPUs (Intel Xeon)."]}